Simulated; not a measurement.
{"formula": "AlTeS2", "space_group": "R-3m", "property": "plasma frequency and Fermi velocity", "method": {"name": "r²SCAN", "program": "The DFT code and BoltzTraP2 26.3.1", "known_error": "In our tests on 28 metals, its plasma frequencies missed the measured ones by 13% in the median and were mostly too high, most of all in the magnets Fe and FeSn, at 1.7 and 2.6 times the measured."}, "notes": ["BoltzTraP2 interpolated the bands from 728 irreducible k-points. The sums over the Fermi surface are at 300 K, without spin–orbit coupling. The plasma frequency is Drude's, unscreened. All electrons are taken to have one mean free path λ, which isn't calculated. Correlations that make electrons heavier are left out."], "values": {"plasma_frequency_eV": 4.18, "rms_fermi_velocity_1e5_m_per_s": 7.25, "resistivity_times_mean_free_path_1e-16_ohm_m2": 22.1, "lowest_plasma_frequency_eV": 1.25, "highest_plasma_frequency_eV": 5.04, "resistivity_times_mean_free_path_along_best_axis_1e-16_ohm_m2": 15.6, "resistivity_times_mean_free_path_along_worst_axis_1e-16_ohm_m2": 145}, "structure": {"cell": {"a": 3.555, "c": 23.667}, "sites": [["Al", "3a", 0, 0, 0], ["Te", "3b", 0, 0, 0.5], ["S", "6c", 0, 0, 0.3875]], "relaxed_in": "r²SCAN", "starting_structure": "a calculated one from the Open Quantum Materials Database"}, "ground_state": {"method": "r²SCAN", "program": "dft", "energy_above_hull_meV_per_atom": 89, "magnetic_order": "none"}, "notes_on_the_results": {"notes": ["The plasma frequency is 5.04 eV in the ab plane and 1.25 along c, with a root mean square of 4.18. On their own k-mesh, these sums have 0.27 states per eV and atom at the Fermi level.", "The resistivity times λ is 15.6 × 10⁻¹⁶ Ω m² in the ab plane and 145 along c, with a harmonic mean of 22.1."]}, "run_times": {"this_property": ["r²SCAN single point with band energies, 4 runs (4 atoms, 578 k-points): from 8 s (bands at 111 k-points) to 16 s (bands at 320 k-points) on 4 vCPUs (AMD EPYC), summing to 47 s.", "r²SCAN single point with band energies (4 atoms, 578 k-points, bands at 728 k-points): 8 s on 16 vCPUs (AMD EPYC).", "BoltzTraP2, band interpolation and Boltzmann transport, 3 runs (4 atoms, 2 bands): from 6 s (111 irreducible k-points) to 8 s (728 irreducible k-points) on 4 vCPUs (AMD EPYC), summing to 20 s.", "Together these used 6.6 vCPU-minutes."]}}